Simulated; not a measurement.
{"formula": "TiB2", "space_group": "P6/mmm", "property": "relaxed structure and ground state", "method": {"name": "vdW-DF3-opt2", "program": "VASP 6.6.1", "in_general": "The crystal is relaxed with density functional theory in VASP, a plane-wave PAW code, using vdW-DF3-opt2, a nonlocal van der Waals functional, with spin. DFT starts from a learned potential's guess (PET-MAD or PET-OMat) where that lies near the starting structure, and from the starting structure too where the guess goes far. A few collinear magnetic orders are tried wherever a moment survives, and the relaxation keeps the starting symmetry unless such an order lowers it. All this is at 0 K, for perfectly ordered crystals, without zero-point energy, spin–orbit coupling or a Hubbard U. VASP gives the energies, forces and stresses, and our own optimiser moves the atoms and the cell, with the stress corrected for the finite cutoff."}, "values": {"volume_Å3_per_atom": 8.46, "density_g_per_cm3": 4.55, "formation_energy_eV_per_atom": -1.094, "band_gap_eV": 0.0, "magnetic_order": "none"}, "structure": {"cell": {"a": 3.022, "c": 3.21}, "sites": [["Ti", "1a", 0, 0, 0], ["B", "2d", "1/3", "2/3", 0.5]], "relaxed_in": "vdW-DF3-opt2", "starting_structure": "a measured one from the Crystallography Open Database", "before_relaxation": {"space_group": "P6/mmm", "cell": {"a": 3.029, "c": 3.228}, "sites": [["Ti", "1a", 0, 0, 0], ["B", "2d", "1/3", "2/3", 0.5]]}}, "measured": ["Measured at an unlisted temperature: a = 3.029 Å and c = 3.228 Å (Möhr et al., Zeitschrift für anorganische und allgemeine Chemie, 1996; COD 2002799). The relaxed volume is 1.0% smaller."], "notes_on_the_results": {"notes": ["Relaxed TiB₂: space group P6/mmm, 3 atoms in the primitive cell, 8.46 Å³ per atom, 4.55 g/cm³", "Neighbours: Ti has 12 B at 2.37 Å and 8 Ti (6 at 3.02 and 2 at 3.21 Å). B has 3 B at 1.74 Å and 6 Ti at 2.37 Å.", "Formation energy: −1.094 eV per atom, from ω-Ti (space group P6/mmm; vdW-DF3-opt2 puts this form 12 meV per atom lower than hcp Ti) and α-rhombohedral B (space group R-3m).", "Magnetism: no moments. No lower state came from starting with parallel spins.", "Band gap (vdW-DF3-opt2): none, so it is a metal. Its electrons could fill whole bands, but these overlap the next by at least 0.73 eV. The density of states at the Fermi level, averaged over about 0.1 eV, is 0.13 per eV per atom."]}, "run_times": {"this_calculation": ["VASP, vdW-DF3-opt2 single point, 3 runs (3 atoms, light settings): from 11 s (1,210 k-points) to 21 s (1,210 k-points, spin-polarised) on 16 vCPUs, summing to 49 s.", "The learned potential PET-OMat, finite-difference Hessian to precondition DFT's relaxation, 2 runs (3 atoms): 12 to 13 s each on 4 vCPUs (Intel Xeon).", "VASP, vdW-DF3-opt2 relaxation, 2 runs (3 atoms, 3 steps): 44 s (900 k-points) and 68 s (5,100 k-points) on 16 vCPUs.", "VASP, vdW-DF3-opt2 single point with band energies (3 atoms, 2,028 k-points, bands at 317 k-points): 29 s on 16 vCPUs (AMD EPYC).", "Together these used 52 vCPU-minutes."]}}